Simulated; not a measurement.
{"formula": "Ag3CuS2", "space_group": "I4_1/amd", "property": "relaxed structure and ground state", "method": {"name": "optB88-vdW", "program": "VASP 6.6.1", "in_general": "The crystal is relaxed with density functional theory in VASP, a plane-wave PAW code, using optB88-vdW, a nonlocal van der Waals functional, with spin. DFT starts from a learned potential's guess (PET-MAD or PET-OMat) where that lies near the starting structure, and from the starting structure too where the guess goes far. A few collinear magnetic orders are tried wherever a moment survives, and the relaxation keeps the starting symmetry unless such an order lowers it. All this is at 0 K, for perfectly ordered crystals, without zero-point energy, spin–orbit coupling or a Hubbard U. VASP gives the energies, forces and stresses, and our own optimiser moves the atoms and the cell, with the stress corrected for the finite cutoff."}, "values": {"volume_Å3_per_atom": 18.6, "density_g_per_cm3": 6.71, "formation_energy_eV_per_atom": -0.079, "band_gap_eV": 0.16, "least_direct_gap_eV": 0.16, "magnetic_order": "none"}, "structure": {"origin_choice": 2, "cell": {"a": 8.591, "c": 12.1}, "sites": [["Ag", "8c", 0, 0, 0], ["Ag", "16g", 0.3164, 0.5664, 0.875], ["Cu", "8e", 0, 0.25, 0.2206], ["S", "16h", 0, -0.0044, 0.2129]], "relaxed_in": "optB88-vdW", "starting_structure": "a measured one from the Crystallography Open Database", "before_relaxation": {"space_group": "I4_1/amd", "origin_choice": 2, "cell": {"a": 8.671, "c": 11.757}, "sites": [["Ag", "8c", 0, 0, 0], ["Ag", "16g", 0.3119, 0.5619, 0.875], ["Cu", "8e", 0, 0.25, 0.2153], ["S", "16h", 0, 0.001, 0.2125]]}}, "measured": ["Measured at an unlisted temperature: a = 8.671 Å and c = 11.757 Å (Baker et al., Australian Journal of Chemistry, 1992; COD 9012598). The relaxed volume is 1.0% larger. In the measured cell, the relaxed fractional coordinates put every atom within 0.07 Å of its measured place."], "notes_on_the_results": {"notes": ["Relaxed Ag₃CuS₂: space group I4_1/amd, 24 atoms in the primitive cell, 18.60 Å³ per atom, 6.71 g/cm³", "Neighbours: Ag1 has 6 S (2 at 2.58 and 4 at 3.04 Å, the nearest two 180° apart) and 4 Ag at 3.16 Å [AgS₆ octahedron, uneven bonds, angles 81 to 99°]. Ag2 has 4 S (2 at 2.59 and 2 at 2.98 Å, the nearest two 149° apart), 4 Cu (2 at 2.91 and 2 at 3.35 Å) and 6 Ag (2 at 3.15, 2 at 3.16 and 2 at 3.23 Å). Cu has 2 S at 2.19 Å (175° apart) and 10 Ag (4 at 2.91, 4 at 3.35 and 2 at 3.43 Å). S has 1 Cu at 2.19 Å and 7 Ag (3 at 2.58 to 2.59 and 4 at 2.98 to 3.04 Å). The shortest Cu–Cu distance is 3.74 Å.", "Formation energy: −0.079 eV per atom, from fcc Ag (space group Fm-3m), fcc Cu (space group Fm-3m) and orthorhombic S₈ (space group Fddd).", "Magnetism: no moments survive from a start with parallel spins.", "Band gap (optB88-vdW): 0.16 eV, direct, at Γ."]}, "run_times": {"this_calculation": ["VASP, optB88-vdW single point, 3 runs (24 atoms): from 2.7 min (4×4×4 k-mesh) to 3.8 min (75 k-points) on 32 vCPUs (AMD EPYC), summing to 9.8 min.", "The learned potential PET-OMat, finite-difference Hessian to precondition DFT's relaxation (24 atoms): 14 s on 4 vCPUs (AMD EPYC).", "VASP, optB88-vdW relaxation (24 atoms, 3×3×3 k-mesh, 4 steps): 7.5 min on 32 vCPUs (AMD EPYC).", "VASP, optB88-vdW single point with band energies (24 atoms, 75 k-points, bands at 62 k-points): 8.9 min on 32 vCPUs (Intel Xeon).", "Together these used 14 vCPU-hours."]}}